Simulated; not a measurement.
{"formula": "CsFe(SO4)2", "space_group": "P-3m1", "property": "Bader charges", "method": {"name": "r²SCAN+U (U = 2.5 eV on Fe), with Bader's analysis of the density", "program": "our DFT code", "known_error": "In our tests on over 100 crystals, our DFT code's and VASP's mean charges of an element differed by 0.01 e in the median, and by about 0.3 e at most, in perchlorates, where our DFT code's match a calculation with all the electrons."}, "notes": ["A Bader charge is not an oxidation state: in a salt it's usually smaller, and in an alloy it also counts how the atoms share the space.", "Our own script averages the atoms' charges, and gives any maximum of the density on a bond between two like atoms of a non-metal or metalloid to those atoms.", "The remaining notes are on the crystal's structure and ground state.", "In our tests on oxides, the gap in r²SCAN with a U missed measured ones by 0.5 eV on average, and was about as often too wide as too narrow.", "r²SCAN+U can choose the wrong magnetic order, or give one to a crystal that really has none."], "caution": "The crystal's structure or ground state is in some doubt; see the notes after the results.", "structure": {"cell": {"a": 5.165, "c": 8.5}, "sites": [["Cs", "1a", 0, 0, 0], ["Fe", "1b", 0, 0, 0.5], ["S", "2d", "1/3", "2/3", 0.3003], ["O", "2d", "1/3", "2/3", 0.1296], ["O", "6i", 0.1775, 0.8225, 0.3588]], "relaxed_in": "r²SCAN+U (U = 2.5 eV on Fe)", "starting_structure": "a calculated one from the Materials Cloud three-dimensional crystals database, as copied in the data set Massive Atomic Diversity"}, "values": {"mean_charges_e": {"Cs": 0.93, "Fe": 2.12, "S": 4.14, "O": -1.42}, "mean_basin_volumes_Å3": {"Cs": 35.7, "Fe": 7.4, "S": 3.5, "O": 16.3}}, "ground_state": {"method": "r²SCAN+U", "program": "our DFT code", "energy_above_hull_meV_per_atom": 28, "magnetic_order": "antiferromagnetic"}, "notes_on_the_results": {"notes": ["The basins leave out 8% of the cell, where the density is under 0.001 electrons per bohr³.", "The remaining notes are on the crystal's structure and ground state.", "The crystal lies 28 meV per atom above another structure of this formula, one from the Materials Project in space group P-3.", "A non-collinear magnetic order, of which none was calculated, is likely to be lower."]}, "run_times": {"this_property": ["Our DFT code, r²SCAN+U single point with Bader charges (24 atoms, 144 k-points, spin-polarised): 58 s on 16 vCPUs (AMD EPYC)."]}}